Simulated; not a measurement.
{"formula": "MnAsO2At", "space_group": "P2_1/m", "property": "relaxed structure and formation energy", "method": {"name": "r²SCAN", "program": "our DFT code", "known_error": "On oxides and halides in our tests, it missed measured formation enthalpies by 0.07 eV per atom and volumes by 1% on average."}, "notes": ["DFT took every step of the relaxation. No distortion of lower symmetry was looked for, except any that an order of spins or orbitals brings, so the crystal may be unstable against one.", "The values with spin–orbit coupling rest on a further run, with no atom moved and the spins started along c. All the others leave it out. In our tests on six compounds, our DFT code and VASP differed by 0.01 eV per atom on average in the coupling's effect on the formation energy.", "The hull is built from a list of measured and predicted phases of these elements, in the same method. Most of those were relaxed by a learned potential and then loosely by DFT, which in a few left the potential's cell as it was.", "A label such as O1 counts that element's sites, in the structure's order.", "Our list of phases has no other structure of this formula, so none was compared.", "Nearly all the compounds of At from which the hull is built are copies of like elements' compounds, so a missing competing phase is likelier than usual.", "Spin–orbit coupling, left out unless a result names it, is strong in At. In our r²SCAN tests it raised four astatides' formation energies by 0.2 eV per At atom, lowered KAtF₄'s by as much, and narrowed the astatides' gaps by up to 0.9 eV.", "Astatine has no stable isotope, so this crystal is radioactive.", "Its gap is called direct or indirect in the zone of the magnetic cell, which is twice as large as the crystal's primitive cell and folds its bands.", "With spin–orbit coupling a gap in r²SCAN is usually too narrow, so it needn't be nearer the real one than the gap without.", "r²SCAN can choose the wrong magnetic order, or give one to a crystal that really has none."], "caution": "Some of these results are doubtful; see the notes after them.", "structure": {"cell": {"a": 6.964, "b": 3.957, "c": 7.05, "beta": 104.56}, "sites": [["Mn", "2e", 0.1627, 0.25, 0.4279], ["As", "2e", 0.1243, 0.25, 0.9021], ["O", "2e", 0.9667, 0.25, 0.654], ["O", "2e", 0.9671, 0.25, 0.0847], ["At", "2e", 0.5539, 0.25, 0.2808]], "relaxed_in": "r²SCAN", "before_relaxation": {"source": "a guess, made by putting other elements into another crystal's structure, with its cell estimated from like compounds, by learned potentials and a fit to DFT's volumes", "space_group": "P2_1/m", "cell": {"a": 6.786, "b": 3.749, "c": 7.846, "beta": 108.05}, "sites": [["Mn", "2e", 0.171, 0.25, 0.4285], ["As", "2e", 0.1275, 0.25, 0.9003], ["O", "2e", 0.9654, 0.25, 0.6529], ["O", "2e", 0.9672, 0.25, 0.0861], ["At", "2e", 0.5458, 0.25, 0.2833]]}}, "values": {"formation_energy_eV_per_atom": -1.106, "energy_above_hull_meV_per_atom": 167, "band_gap_eV": 1.97, "gap_is_direct": false, "least_direct_gap_eV": 2.12, "density_g_per_cm3": 6.57, "volume_Å3_per_atom": 18.8, "magnetic_order": "antiferromagnetic", "kind_of_order_is_decided_in_this_method": true, "net_moment_μB_per_formula_unit": 0.0, "formation_energy_with_spin_orbit_eV_per_atom": -1.069, "band_gap_with_spin_orbit_eV": 1.27, "dimensions_of_bonding": 3, "is_polar": false, "nearest_neighbours_Å": {"As–O": 1.82, "Mn–O": 2.19, "Mn–At": 3.15}, "neighbours": {"Mn": "4 O (2 at 2.19, 1 at 2.34 and 1 at 2.46 Å) and 3 At (1 at 3.15 and 2 at 3.16 Å)", "As": "4 O (1 at 1.82, 1 at 1.89 and 2 at 2.09 Å)", "O1": "1 As at 1.82 Å and 3 Mn (2 at 2.19 and 1 at 2.34 Å)", "O2": "3 As (1 at 1.89 and 2 at 2.09 Å) and 1 Mn at 2.46 Å", "At": "3 Mn (1 at 3.15 and 2 at 3.16 Å)"}, "shortest_distances_of_other_pairs_Å": {"Mn–As": 3.31, "Mn–Mn": 3.35}, "lowest_mixture_of_other_formulas": [{"formula": "Mn3O4", "space_group": "I4_1/amd", "share_of_atoms": 0.467, "formation_energy_eV_per_atom": -2.083}, {"formula": "AsAt3", "space_group": "R-3", "share_of_atoms": 0.267, "formation_energy_eV_per_atom": -0.075, "structure_is_by_analogy": true}, {"formula": "As2O3", "space_group": "P2_1/c", "share_of_atoms": 0.222, "formation_energy_eV_per_atom": -1.265, "structure_is_from": "the Materials Project"}, {"formula": "As", "share_of_atoms": 0.044}], "energy_above_that_mixture_meV_per_atom": 167}, "notes_on_the_results": {"notes": ["Through its 4 O, Mn shares edges with 2 Mn and 2 As, and corners with 2 Mn (Mn–O–Mn 129°) and 2 As. Through its 4 O, As shares edges with 2 Mn and 2 As, and corners with 2 Mn and 2 As (As–O–As 143°). That count leaves out At.", "The formation energy is relative to antiferromagnetic δ-Mn (lower in r²SCAN than its usual form), black As (not its usual form), O₂ molecules and solid At₂ (a calculated form, as the solid has never been made).", "A non-collinear magnetic order, of which none was calculated, is likely to be lower.", "Its band edges weren't searched for again with spin–orbit coupling, so its gap with that may be too wide.", "Without a U, the gap in r²SCAN of a compound with moments on an open d shell can be several times too narrow."]}, "run_times": {"relaxation_and_ground_state": ["Our DFT code, r²SCAN single point, 15 runs (spin-polarised): from 11 s (10 atoms, 32 k-points, light settings) to 22 s (20 atoms, 16 k-points, light settings) on 4 vCPUs, summing to 4.1 min.", "Our DFT code, r²SCAN single point, 11 runs (spin-polarised): from 7 s (20 atoms, 24 k-points, light settings) to 31 s (10 atoms, 168 k-points, light settings) on 16 vCPUs, summing to 3.0 min.", "Our DFT code, r²SCAN relaxation, unconverged (10 atoms, 50 k-points, spin-polarised, 30 steps): 3.6 min on 16 vCPUs (Intel Xeon).", "Our DFT code, r²SCAN relaxation (10 atoms, 50 k-points, spin-polarised, 6 steps): 20 s on 16 vCPUs (AMD EPYC).", "Our DFT code, r²SCAN single point with band energies, 4 runs (20 atoms, spin-polarised): from 16 s (18 k-points, bands at 14 k-points) to 62 s (120 k-points, bands at 69 k-points) on 16 vCPUs, summing to 2.6 min.", "Our DFT code, r²SCAN+SOC single point with band energies (20 atoms, 18 k-points, bands at 14 k-points): 2.8 min on 16 vCPUs (Intel Xeon).", "Together these used 3.6 vCPU-hours."]}}